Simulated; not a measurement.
{"formula": "C13H12O2", "space_group": "P-1", "property": "refractive index and optical absorption", "method": {"name": "r²SCAN+rVV10 by independent particles, moved to HSE06's gap, without excitons, local fields, phonons or spin–orbit coupling", "program": "dft", "known_error": "In our tests on three crystals of molecules or rare-gas atoms the refractive index was 6 to 9% too high, partly because their relaxed cells are denser than the measured ones."}, "notes": ["Local fields, which are strong in a molecule or a molecular ion, would lower the index most along its bonds, and can halve the birefringence, though they hardly changed a carbonate's.", "The onsets rest on HSE06's gap, which is too narrow in such crystals, and leave out excitons, which lower a real edge and so take back much of that error, or reverse it. In our two tests, that gap lay 0.3 and 0.4 eV above the measured edge of absorption.", "Coordinates of k are in the reciprocal axes of the conventional cell."], "caution": "The crystal's structure or ground state is in some doubt; see the notes after the results.", "values": {"refractive_index_at_long_wavelengths": 1.93, "electronic_permittivity": 3.73, "refractive_index_at_589_nm": 2.11, "refractive_index_at_589_nm_by_polarisation": {"at 33° from b": 1.56, "at 55° from a": 1.93, "at 30° from c": 2.68}, "birefringence_at_long_wavelengths": 0.77, "birefringence_at_589_nm": 1.12, "abbe_number": null, "onset_of_direct_absorption_at_1_per_μm_eV": 2.71, "onset_above_band_gap_eV": 0.09, "onset_of_direct_absorption_at_10_per_μm_eV": 2.94, "direct_absorption_at_589_nm_per_μm": 0, "efficiency_of_an_ideal_solar_cell_0.5_μm_thick_by_direct_absorption_percent": 8.7}, "structure": {"cell": {"a": 7.622, "b": 7.935, "c": 8.75, "alpha": 73.18, "beta": 72.38, "gamma": 82.09}, "sites": [["C", "2i", 0.0059, 0.2005, 0.1257], ["C", "2i", 0.0365, 0.3369, 0.8356], ["C", "2i", 0.0487, 0.1573, 0.2766], ["C", "2i", 0.1196, 0.3017, 0.98], ["C", "2i", 0.1328, 0.7711, 0.0876], ["C", "2i", 0.1493, 0.8539, 0.9123], ["C", "2i", 0.212, 0.2136, 0.2793], ["C", "2i", 0.2538, 0.7978, 0.1629], ["C", "2i", 0.2573, 0.719, 0.3305], ["C", "2i", 0.2851, 0.3537, 0.9819], ["C", "2i", 0.3303, 0.3082, 0.1323], ["C", "2i", 0.3859, 0.7622, 0.3883], ["C", "2i", 0.4069, 0.6882, 0.5575], ["H", "2i", 0.0031, 0.5224, 0.2024], ["H", "2i", 0.0438, 0.9195, 0.6121], ["H", "2i", 0.1566, 0.6233, 0.4106], ["H", "2i", 0.1993, 0.1732, 0.7213], ["H", "2i", 0.2493, 0.1833, 0.3949], ["H", "2i", 0.3078, 0.5884, 0.6318], ["H", "2i", 0.3603, 0.8896, 0.0864], ["H", "2i", 0.3789, 0.4257, 0.8687], ["H", "2i", 0.3902, 0.7933, 0.6199], ["H", "2i", 0.4602, 0.3462, 0.1355], ["H", "2i", 0.4823, 0.8598, 0.3035], ["H", "2i", 0.4531, 0.3708, 0.4494], ["O", "2i", 0.1589, 0.2979, 0.6902], ["O", "2i", 0.2693, 0.954, 0.8137]], "relaxed_in": "r²SCAN+rVV10", "starting_structure": "a measured one from the Crystallography Open Database"}, "ground_state": {"method": "r²SCAN+rVV10", "program": "dft", "energy_above_hull_meV_per_atom": 197, "magnetic_order": "none"}, "notes_on_the_results": {"notes": ["Every transition is moved up by 0.63 eV, which makes the least direct gap 2.62 eV, as in HSE06. That is also its band gap, to within 0.02 eV.", "The transition across r²SCAN+rVV10's least direct gap, at the zone-boundary point k = (0, 0.5, 0.5), is forbidden or nearly so: its Kane energy 2|p|²/m is under 0.01 eV. The first transition at that point whose mean Kane energy is 1 eV or more lies 0.42 eV higher.", "Some polarisation reaches 1 per μm at 2.66 eV, and at 3.94 eV all of them do, a spread of 1.28 eV. The first polarisation lies at 32° from c and the last at 17° from b, 84° apart.", "Up to 10 eV, the mean ε₂, smoothed by 0.1 eV, has peaks of 6.5 at 3.3 eV, 2.3 at 4.4 eV, 3.7 at 6.1 eV and 1.0 at 7.4 eV.", "The mean index rises by 0.2493 from 656 to 486 nm, for an Abbe number of 4.5, which doesn't count, since the crystal absorbs at or near those wavelengths.", "Sunlight (AM1.5G) offers 4.9 mA/cm² above the band gap of 2.61 eV, of which a film 500 nm thick on a mirror, with no reflection at its front, absorbs 4.1. With only the radiative loss of a perfect absorber with that gap, a film's efficiency would be 8.7%.", "The remaining notes are on the crystal's structure and ground state.", "Its volume ends 9% smaller than in the measured structure from which it began. The calculation leaves out thermal and zero-point expansion.", "In our tests on crystals of molecules, so narrow a gap in r²SCAN+rVV10 was typically 25 to 40% narrower than HSE06's, which may itself be too narrow."]}, "run_times": {"this_property": ["HSE06 single point with band energies (54 atoms, 18 k-points, bands at 7 k-points): 17 s on 16 vCPUs (AMD EPYC).", "r²SCAN+rVV10 single point with independent-particle optics (54 atoms, 48 k-points, 199 bands, k·p interpolation between the k-points): 23 s on 16 vCPUs (AMD EPYC).", "r²SCAN+rVV10 single point with independent-particle optics (54 atoms, 48 k-points, 1 k-point for the optics, 69 empty bands): 17 s on 16 vCPUs (AMD EPYC).", "Together these used 15 vCPU-minutes."]}}